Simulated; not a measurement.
{"formula": "La2Co2In", "space_group": "Immm", "property": "relaxed structure and formation energy", "method": {"name": "r²SCAN", "program": "dft", "known_error": "On magnetic metals in our tests, it missed measured formation enthalpies by 0.08 eV per atom and volumes by 2% on average. Its competing phases and elements may have used any of our builds. Put on one zero, their energies agreed within 0.13 meV per atom in nine of ten, but about one magnetic run in fifty ended in another state."}, "notes": ["The hull is built from a list of measured and predicted phases of these elements, in the same method. Most of those were relaxed by a learned potential and then loosely by DFT, which in a few left the potential's cell as it was.", "In our tests the cohesive energies of 22 transition metals missed by 0.4 eV per atom on average, and a compound carries its elements' errors in proportion.", "The states at the Fermi level are averaged over about 0.1 eV.", "The formation energy is relative to double hcp La, ferromagnetic fcc Co (lower in r²SCAN than its usual form) and tetragonal In.", "r²SCAN puts the magnetic metals Cr, Fe and Co too low in energy beside many of their compounds, so one that has been made can seem unstable, most of all where that element is among its competing phases. In our tests, the formation energies of CoSb, Co₂P, Zr₂Co, HfCo₂, FeGe, FeSi and Cr₃Si lay about 0.1 to 0.2 eV per atom above measured ones, but those of Pt's alloys with Cr or Fe (CrPt₃, FePt, FePt₃ and Fe₃Pt) lay about as far below.", "r²SCAN can give a metal moments that are too large, or that the real one lacks, and can choose the wrong order."], "caution": "Some of these results are doubtful; see the notes after them.", "values": {"formation_energy_eV_per_atom": -0.151, "energy_above_hull_meV_per_atom": 153, "cohesive_energy_eV_per_atom": 4.09, "band_gap_eV": 0.0, "states_at_fermi_level_per_eV_per_atom": 0.96, "unenhanced_sommerfeld_coefficient_mJ_per_K2_per_mol_of_atoms": 2.27, "density_g_per_cm3": 7.33, "volume_Å3_per_atom": 23.13, "magnetic_order": "antiferromagnetic", "kind_of_order_is_decided_in_this_method": false, "net_moment_μB_per_formula_unit": 0.0, "dimensions_of_bonding": 3, "is_polar": false, "nearest_neighbours_Å": {"Co–Co": 2.2, "Co–In": 2.78, "La–Co": 3.04}, "neighbours": {"La": "6 Co (4 at 3.04 and 2 at 3.35 Å), 4 In (2 at 3.43 and 2 at 3.55 Å) and 5 La (1 at 3.70 and 4 at 3.72 Å)", "Co": "1 Co at 2.20 Å, 2 In at 2.78 Å and 6 La (4 at 3.04 and 2 at 3.35 Å)", "In": "4 Co at 2.78 Å and 8 La (4 at 3.43 and 4 at 3.55 Å)"}, "lowest_mixture_of_other_formulas": [{"formula": "Co", "share_of_atoms": 0.378}, {"formula": "La5In3", "space_group": "I4/mcm", "share_of_atoms": 0.356, "formation_energy_eV_per_atom": -0.547, "structure_is_by_analogy": true}, {"formula": "La8CoIn3", "space_group": "P6_3mc", "share_of_atoms": 0.267, "formation_energy_eV_per_atom": -0.41, "structure_is_by_analogy": true}], "energy_above_that_mixture_meV_per_atom": 153}, "structure": {"cell": {"a": 4.276, "b": 5.771, "c": 9.371}, "sites": [["La", "4i", 0, 0, 0.3023], ["Co", "4g", 0, 0.3091, 0], ["In", "2b", 0, 0.5, 0.5]], "relaxed_in": "r²SCAN", "before_relaxation": {"source": "a guess, made by putting other elements into a known structure and scaling its cell", "space_group": "Immm", "cell": {"a": 4.418, "b": 5.896, "c": 8.367}, "sites": [["La", "4i", 0, 0, 0.2956], ["Co", "4g", 0, 0.2801, 0], ["In", "2b", 0, 0.5, 0.5]]}}, "notes_on_the_results": {"notes": ["DFT reaches this structure both by itself and after a learned potential has taken the relaxation's first steps. No distortion of lower symmetry was looked for, except any that an order of spins or orbitals brings, so the crystal may be unstable against one.", "Another structure of this formula, one from Alexandria in space group Cmmm, lies 91 meV per atom below the crystal. That structure has a formation energy of −0.242 eV per atom and 23.9 Å³ per atom, and is listed with 5 atoms in its primitive cell. On its own mesh of k-points, that structure's gap is zero in r²SCAN.", "The magnetic order is undecided, since the lowest states are too close to rank with confidence.", "In its magnetic order, a distortion strains the crystal by up to 1.1% and shifts atoms by up to 0.04 Å, which is averaged out in the structure that is given."]}, "run_times": {"relaxation_and_ground_state": ["The learned potential PET-OMat, first guess at the structure, which DFT may not use (5 atoms): 9 s on 4 vCPUs (AMD EPYC).", "r²SCAN single point, 11 runs (5 atoms): from 8 s (480 k-points, light settings) to 71 s (576 k-points, spin-polarised, light settings) on 4 vCPUs (Intel Xeon), summing to 4.7 min.", "r²SCAN single point, 15 runs (spin-polarised): from 8 s (10 atoms, 270 k-points, light settings) to 70 s (20 atoms, 256 k-points, light settings) on 16 vCPUs (Intel Xeon), summing to 5.5 min.", "r²SCAN relaxation, 2 runs (spin-polarised): 19 s (5 atoms, 320 k-points, 8 steps) and 29 s (10 atoms, 175 k-points, 6 steps) on 16 vCPUs (Intel Xeon).", "r²SCAN relaxation, 2 runs (5 atoms, spin-polarised): 21 s (135 k-points, 3 steps) and 37 s (144 k-points, 9 steps) on 4 vCPUs (Intel Xeon).", "r²SCAN single point with band energies (10 atoms, 432 k-points, bands at 298 k-points, spin-polarised): 85 s on 16 vCPUs (Intel Xeon).", "Together these used 2.5 vCPU-hours."]}}